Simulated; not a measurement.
{"formula": "YIr", "space_group": "Pm-3m", "property": "surface energy and work function", "of": {"face": "(1 1 1)", "termination": "half a plane of Ir, with Y at 0.99 Å beneath it as cut"}, "method": {"name": "r²SCAN on a slab", "program": "dft", "known_error": "In our r²SCAN tests, work functions were 0.2 eV too low on average and up to 0.7 (37 faces of 16 crystals), and five elements' mean surface energies within 21% of measurement; compounds' are untested."}, "notes": ["The surface stress is rough: in our test on one face of a metal, it went from 0.8 to 1.9 N/m with the mesh and the thickness.", "The cut leaves half of one plane on each side, and a face that ends in a whole plane can have very different values.", "The slab is bare and stoichiometric. A learned potential (PET-OMat) chose its cut and starting positions, from which r²SCAN relaxed it. A reconstruction may have been missed, and no other thickness was tried.", "The values leave out spin–orbit coupling."], "caution": "Some of these results are doubtful; see the notes after them.", "structure": {"cell": {"a": 3.417}, "sites": [["Y", "1a", 0, 0, 0], ["Ir", "1b", 0.5, 0.5, 0.5]], "relaxed_in": "r²SCAN", "starting_structure": "a measured one from the Crystallography Open Database", "slab": {"atoms": 48, "thickness_A": 11.8, "surface_cell": {"a": 8.33, "b": 9.71, "gamma": 90.0}}}, "values": {"surface_energy_J_per_m2": 1.65, "work_function_eV": 3.3, "tensile_surface_stress_averaged_over_directions_N_per_m": 1.4, "outer_atoms_move_out_from_slab_middle_A": {"Ir": -0.42}}, "ground_state": {"method": "r²SCAN", "program": "dft", "energy_above_hull_meV_per_atom": 0, "magnetic_order": "antiferromagnetic", "kind_of_order_is_decided_in_this_method": false}, "notes_on_the_results": {"notes": ["Relaxing forms new Ir–Ir bonds of 2.57 Å in place of severed ones.", "It moves Ir atoms by up to 1.0 Å, so the values are of a face that has rearranged, and may no longer end as it was cut.", "The slab loses the crystal's weak moments, of up to 0.22 μB, so its energy is counted from the crystal without them. A run can lose moments even where they would lower its energy, so a slab with moments may be lower.", "The cut breaks 29.7 Y–Ir (2.96 Å), 14.8 Ir–Ir (3.39 to 3.43 Å) and 14.8 Y–Y (3.39 to 3.43 Å) bonds per nm², for the two new faces together.", "Another cut of this face gives 1.66 J/m², as the mean of its two sides.", "The remaining notes are on the crystal's structure and ground state.", "The magnetic order is undecided, since the lowest states are too close to rank with confidence. DFT often gives a metal weak moments that the real one lacks, so this one's may not be real.", "In its magnetic order, a distortion strains the crystal by up to 0.9%, which is averaged out in the structure that is given."]}, "run_times": {"this_property": ["The learned potential PET-OMat, first guess at the structure, which DFT may not use (4 atoms): 9 s on 4 vCPUs (AMD EPYC).", "The learned potential PET-OMat, screening and relaxations of candidate slabs, 3 runs (at most 96 atoms): from 18 s (1 face) to 68 s (7 faces) on 16 vCPUs (AMD EPYC), summing to 2.1 min.", "r²SCAN relaxation in a fixed cell, 7 runs (spin-polarised, cell with vacuum): from 41 s (16 atoms, 64 k-points, 4 steps) to 19 min (48 atoms, 20 k-points, 6 steps) on 16 vCPUs (Intel Xeon), summing to 45 min.", "r²SCAN single point, 7 runs: from 29 s (20 atoms, 96 k-points, cell with vacuum) to 3.7 min (48 atoms, 42 k-points, cell with vacuum) on 16 vCPUs, summing to 11 min.", "r²SCAN single point, 2 runs (4 atoms, 2,592 k-points): 49 s and 1.9 min (spin-polarised) on 4 vCPUs (Intel Xeon).", "Together these used 16 vCPU-hours.", "These runs were for 4 cuts of its faces together."]}}